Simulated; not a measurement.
{"formula": "Cu2BeSiTe4", "space_group": "I-42m", "property": "point defect", "of": {"defect": "Al on Be's site"}, "method": {"name": "DD-RSH-CAM supercell at one k-point, with the atoms held where r²SCAN+rVV10 left them after a search in PBEsol, and corrected for its size", "program": "VASP 6.6.1, with our DFT code for the band gap and the permittivities, and pydefect 0.10.1 for the correction", "known_error": "Seventeen donors' levels were 0.19 eV from measured ones on average, but the six deeper than 0.1 eV were 0.4 off and the worst 1.7."}, "notes": ["Charges from +1 to −1 were calculated, in a supercell of 48 atoms whose images lie 10.9 Å apart. There, at one mean-value k-point, away from Γ, VASP relaxed eight defect structures with PBEsol, and then, with r²SCAN+rVV10, the best at each charge that the defect held. A relaxation stops, often at its first step in the second functional, once it is predicted to gain under 4 meV more in the first or 8 meV in the second, and that gain is counted. One that runs out of steps may have up to 50 meV left. The size correction (after Kumagai and Oba) uses a static permittivity of 11.9 to 12.0 by axis.", "Only the nearest neighbours are listed, so longer bonds may be left out.", "The remaining notes are on the crystal's structure and ground state.", "The ground state's two gaps alone don't show whether spin–orbit coupling has inverted the bands.", "r²SCAN+rVV10 puts Cu's and Ag's filled d levels too high, so such a compound's gap is typically 0.6 to 1.1 eV too narrow, and can close.", "With spin–orbit coupling a gap in r²SCAN+rVV10 is usually too narrow, unless the bands are inverted, so it needn't be nearer the real one than the gap without."], "caution": "Some of these results are doubtful; see the notes after them.", "structure": {"cell": {"a": 5.786, "c": 11.838}, "sites": [["Cu", "4d", 0, 0.5, 0.25], ["Be", "2a", 0, 0, 0], ["Si", "2b", 0, 0, 0.5], ["Te", "8i", 0.244, 0.244, 0.1245]], "relaxed_in": "r²SCAN+rVV10", "starting_structure": "a calculated one, made by putting other elements into a structure from the Materials Project or the Crystallography Open Database and relaxing it with the learned potential PET-OMat"}, "values": {"host_band_gap_eV": 0.94, "stable_charges": [1, 0], "further_charges_may_be_stable": true, "transition_levels": [{"charges": "+1/0", "above_valence_band_eV": null, "below_conduction_band_eV": null}]}, "ground_state": {"method": "r²SCAN+rVV10", "program": "our DFT code", "energy_above_hull_meV_per_atom": 33, "magnetic_order": "none"}, "notes_on_the_results": {"notes": ["VASP then ran DD-RSH-CAM on two of the defect's structures and on the perfect cell, with the atoms held. Those are the states that were stable in r²SCAN or might become so, and the hybrid hasn't tested any other charge. The valence-band top is the perfect cell's highest level, moved by r²SCAN's step from its k-point to the true top, and the gap of 0.9 eV is DD-RSH-CAM's by our DFT code. These values leave out spin–orbit coupling, which narrows the ground state's gap by 0.16 eV. DD-RSH-CAM's share of exact exchange falls from 100% at short range to 9% at long range, which is the inverse of the crystal's electronic permittivity, and is half way between at 0.4 Å. In our tests DD-RSH-CAM gives Cu₂O its measured gap, but makes those of CuCl, CuBr and CuI 0.5 to 0.8 eV too wide.", "As the Fermi level rises through the gap, the defect's charge goes from +1 to 0. (+1/0) isn't settled: at a charge of 0, the search for a trapped electron found only one that has at most a quarter of its orbital on any one atom, and whose depth this method can't give. It isn't known whether the defect can turn negative.", "Counting from the valence-band top, the study from r²SCAN+rVV10's energies, in HSE06's gap of 0.8 eV, has (+1/0) not settled.", "At a charge of +1, it has 4 Te at 2.63 Å, where Be had 4 Te at 2.48 Å.", "At a charge of −1 the extra electrons spread widely from each of the search's usual starting structures that settled in PBEsol, whose conduction band lies too low. So two distorted starting structures were relaxed again at a k-point where that band lies 0.06 eV higher. None gave a settled structure with those electrons localised in the gap. A DX centre isn't ruled out.", "These further numbers aren't settled. By DD-RSH-CAM's own states, at +1 and 0, (+1/0) lies 0.09 eV inside the conduction band. The energy of an electron in a wide orbital depends on the cell. At its one k-point, the perfect crystal's lowest empty level lies 0.50 eV above the conduction-band bottom, and the electron gains up to 0.16 eV by exchange with itself."]}, "run_times": {"this_property": ["Our DFT code, r²SCAN DFPT permittivity and Born charges with their ground state (8 atoms, 200 k-points, further k-points of its own for the field's response): 3.0 min on 4 vCPUs (Intel Xeon 6975P-C).", "Our DFT code, RPA@r²SCAN dielectric matrix at one q-point with its ground state (8 atoms, 4 k-points, 827 empty bands, 150 eV screening cutoff): 19 s on 16 vCPUs (AMD EPYC).", "Our DFT code, DD-RSH-CAM single point, 2 runs (8 atoms, 75 k-points): 39 to 50 s each on 16 vCPUs (AMD EPYC).", "Our DFT code, DD-RSH-CAM's screened stand-in single point with band energies (8 atoms, 75 k-points, bands at 3 k-points): 1.7 min on 16 vCPUs (AMD EPYC).", "Our DFT code, r²SCAN single point, 2 runs (8 atoms): 6 s (75 k-points) and 17 s (200 k-points) on 4 vCPUs.", "Our DFT code, r²SCAN single point with band energies, 3 runs (8 atoms): from 8 s (5×5×5 k-mesh, bands at 4 k-points) to 18 s (147 k-points, bands at 71 k-points) on 4 vCPUs, summing to 35 s.", "Our DFT code, HSE06 single point with band energies (8 atoms, 75 k-points, bands at 3 k-points): 89 s on 16 vCPUs (AMD EPYC).", "Our DFT code, HSE06 single point (8 atoms, 75 k-points): 22 s on 16 vCPUs (AMD EPYC).", "Our DFT code, r²SCAN DFPT Γ-point phonons, permittivity and Born charges with their ground state (8 atoms, 200 k-points, further k-points of its own for the field's response): 2.7 min on 4 vCPUs (AMD EPYC 9R45).", "pydefect, finite-size charge corrections, 12 runs: 1 to 3 s each on 4 vCPUs (AMD EPYC), summing to 25 s.", "Its runs, timed or not, include those on the perfect crystal, and the semilocal search for the defect's structures."]}}